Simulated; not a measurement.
{"formula": "LaHg3", "space_group": "P6_3/mmc", "property": "plasma frequency and Fermi velocity", "method": {"name": "r²SCAN", "program": "Our DFT code and BoltzTraP2 26.3.1", "known_error": "In our tests on 28 metals, its plasma frequencies missed the measured ones by 13% in the median and were mostly too high, most of all in the magnets Fe and FeSn, at 1.7 and 2.6 times the measured."}, "notes": ["BoltzTraP2 interpolated the bands from 560 irreducible k-points. The sums over the Fermi surface are at 300 K, without spin–orbit coupling. The plasma frequency is Drude's, unscreened. All electrons are taken to have one mean free path λ, which isn't calculated. Correlations that make electrons heavier are left out."], "caution": "The crystal's structure or ground state is in some doubt; see the notes after the results.", "values": {"plasma_frequency_eV": 4.1, "rms_fermi_velocity_1e5_m_per_s": 5.05, "resistivity_times_mean_free_path_1e-16_ohm_m2": 15.6, "lowest_plasma_frequency_eV": 4.09, "highest_plasma_frequency_eV": 4.1, "resistivity_times_mean_free_path_along_best_axis_1e-16_ohm_m2": 15.4, "resistivity_times_mean_free_path_along_worst_axis_1e-16_ohm_m2": 15.9}, "structure": {"cell": {"a": 6.905, "c": 5.028}, "sites": [["La", "2c", "1/3", "2/3", 0.25], ["Hg", "6h", 0.8402, 0.6804, 0.25]], "relaxed_in": "r²SCAN", "starting_structure": "a calculated one from the Materials Project"}, "ground_state": {"method": "r²SCAN", "program": "our DFT code", "energy_above_hull_meV_per_atom": 0, "magnetic_order": "none"}, "notes_on_the_results": {"notes": ["The plasma frequency is 4.10 eV in the ab plane and 4.09 along c, with a root mean square of 4.10. On their own k-mesh, these sums have 0.65 states per eV and atom at the Fermi level.", "The resistivity times λ is 15.4 × 10⁻¹⁶ Ω m² in the ab plane and 15.9 along c, with a harmonic mean of 15.6.", "The remaining notes are on the crystal's structure and ground state.", "Only estimates put some other structures of this formula higher, so one may still be lower. They rest partly on a stored DFT result in VASP's r²SCAN, shifted by a fit to the scale of our DFT code's r²SCAN, and partly on a structure that a learned potential relaxed, and DFT didn't."]}, "run_times": {"this_property": ["Our DFT code, r²SCAN single point with band energies, 2 runs (8 atoms, 288 k-points): 21 s (bands at 40 k-points) and 21 s (bands at 98 k-points) on 4 vCPUs (AMD EPYC).", "Our DFT code, r²SCAN single point with band energies, 5 runs (8 atoms, 288 k-points): from 14 s (bands at 240 k-points) to 18 s (bands at 320 k-points) on 16 vCPUs (AMD EPYC), summing to 81 s.", "BoltzTraP2, band interpolation and Boltzmann transport, 4 runs (8 atoms, 6 bands): from 6 s (40 irreducible k-points) to 10 s (560 irreducible k-points) on 4 vCPUs (AMD EPYC), summing to 31 s.", "Together these used 26 vCPU-minutes."]}}